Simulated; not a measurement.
{"formula": "ScZrCo2Al", "space_group": "Imm2", "property": "magnetic ordering temperature, exchange couplings and magnons", "method": {"name": "r²SCAN linear response, with a classical Monte Carlo", "program": "The DFT code and UppASD 6.0.2"}, "notes": ["The spins are turned slightly, with all the electrons free to relax, and the energy is mapped on E = −Σ J e·e over pairs of unit vectors, so a positive J favours parallel spins.", "The model leaves out anisotropy, which can hold a collinear order against a small gain.", "The Curie–Weiss temperature is much rougher than an ordering temperature, and can have the wrong sign where couplings compete.", "A coupling's neighbours are the number of such pairs that an atom of its first site has, on average.", "The remaining notes are on the crystal's structure and ground state.", "r²SCAN puts the magnetic metals Cr, Fe and Co too low in energy beside many of their compounds, so one that has been made can seem unstable, most of all where that element is among its competing phases.", "r²SCAN can give a metal moments that are too large, or that the real one lacks, and can choose the wrong order."], "caution": "Some of these results are doubtful; see the notes after them.", "values": {"neel_temperature_K": null, "mean_field_temperature_K": null, "curie_weiss_temperature_K": 192, "model_keeps_the_order": false, "magnon_bandwidth_meV": null, "mean_spins_with_what_they_induce_μB": {"Co": 0.41}, "chief_couplings": [{"pair": "Co–Co", "distance_Å": 2.23, "neighbours": 1, "spins": "parallel", "J_meV": 46.8}, {"pair": "Co–Co", "distance_Å": 2.91, "neighbours": 1, "spins": "opposed", "J_meV": 3.4}, {"pair": "Co–Co", "distance_Å": 4.13, "neighbours": 1, "spins": "parallel", "J_meV": 0.33}, {"pair": "Co–Co", "distance_Å": 4.13, "neighbours": 1, "spins": "parallel", "J_meV": 0.02}, {"pair": "Co–Co", "distance_Å": 4.3, "neighbours": 4, "spins": "half opposed", "J_meV": -2.0}, {"pair": "Co–Co", "distance_Å": 4.69, "neighbours": 2, "spins": "parallel", "J_meV": 2.0}, {"pair": "Co–Co", "distance_Å": 5.0, "neighbours": 4, "spins": "half opposed", "J_meV": 1.9}, {"pair": "Co–Co", "distance_Å": 5.0, "neighbours": 4, "spins": "half opposed", "J_meV": 0.8}, {"pair": "Co–Co", "distance_Å": 5.15, "neighbours": 2, "spins": "opposed", "J_meV": -2.8}]}, "structure": {"cell": {"a": 4.129, "b": 5.146, "c": 7.513}, "sites": [["Sc", "2a", 0, 0, 0], ["Zr", "2a", 0, 0, 0.4185], ["Co", "4d", 0, 0.2831, 0.7079], ["Al", "2b", 0, 0.5, 0.2075]], "relaxed_in": "r²SCAN", "starting_structure": "a calculated one from the Open Quantum Materials Database"}, "ground_state": {"method": "r²SCAN", "program": "dft", "energy_above_hull_meV_per_atom": 70, "magnetic_order": "antiferromagnetic", "kind_of_order_is_decided_in_this_method": false}, "notes_on_the_results": {"notes": ["In this calculation it is a metal. The moment on Zr (0.10 μB) counts as induced, and not as a spin. Induced moments are by Hirshfeld's partitioning.", "All of one atom's couplings add up to: Co +53.6 meV. In such a sum each counts as positive where it favours this order. The model fades them out between 12 and 24 Å, and each sum is of the faded ones, though the chief couplings are given whole. In the model, parallel spins lie 1.7 meV per spin above this order, with the structure held.", "Cooled in UppASD, the model ends in a spiral or canted state, 2.0 meV per spin below this order. That gain is 7.1% of the cooled state's energy. In that state the Co–Co pairs at 4.30 Å that are parallel in this order have a mean cosine of −0.43, and the Co–Co pairs at 5.00 Å that are parallel in this order have a mean cosine of −0.22.", "In a classical Monte Carlo (UppASD) the cooled state orders at 49 K, against 220 K in mean field. Since that state isn't the collinear order that was calculated, neither of its temperatures is given as a value. Couplings from small turns may not hold so far from the calculated order, so they suggest only that turning some spins would lower it. Moments this small change their size as they turn, which the model leaves out, so the temperatures may be wrong by a factor of two or more.", "The response is on a k-mesh of 648 points, with a smearing of 0.1 eV.", "A metal's distant couplings converge slowly. In our test on 142 metals of up to 16 atoms, by the force theorem, a k-mesh 1.5 times as fine, with the couplings faded out by 36 Å, changed the mean-field temperature by a median 1%. It changed those stiffnesses and magnon speeds that we would give as values by a median 3%, and one in ten by over 14%, and it reversed the order's stability against small turns in 9 of the metals.", "The remaining notes are on the crystal's structure and ground state.", "The magnetic order is undecided, since the lowest states are too close to rank with confidence."]}, "run_times": {"this_property": ["r²SCAN single point (10 atoms, 108 k-points, spin-polarised, light settings): 19 s on 4 vCPUs (AMD EPYC).", "r²SCAN single point with exchange couplings (10 atoms, 648 k-points, spin-polarised): 20 min on 16 vCPUs (Intel Xeon).", "UppASD, classical Heisenberg Monte Carlo temperature scan with the model's ground state (4 spins and 2,924 couplings per cell, supercells of some thousands of spins): 7.9 min on 4 vCPUs (AMD EPYC).", "Together these used 5.9 vCPU-hours."]}}